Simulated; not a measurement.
{"formula": "NiCr2S4", "space_group": "C2/m", "property": "surface energy and band edges", "of": {"face": "(2 0 -1)", "termination": "S, with Cr at 0.25 Å beneath it as cut"}, "method": {"name": "r²SCAN on a slab, with HSE06 for the band edges that are marked so", "program": "dft", "known_error": "Magnets with a gap are untested, and on ten faces of other crystals ionisation energies were on average 0.8 eV too low in r²SCAN and 0.4 eV off in HSE06, and up to 1.7 and 1.1 too low."}, "notes": ["Those differ slightly, which adds to the error of any difference between the runs, and can by itself fail a check.", "The slab was started in the crystal's magnetic order, and no other was tried at the face.", "The band edges are the crystal's own, and leave out the face's states in the gap.", "The moments are sizes, for each element's outermost atoms, however deep those lie. Each is within a sphere whose radius is about 0.4 of its atom's shortest bond, so a change in that bond at the face changes the value by that alone.", "The cut breaks 9.1 Cr–S (2.41 Å) bonds per nm², for the two new faces together.", "The slab's atoms weren't shaken in DFT, so any distortion that orders the orbitals at the face may have been missed. In our tests with a U on six faces whose ions have a choice of orbitals, shaking lowered two surface energies, by 12 and 23%.", "The slab is bare and stoichiometric. A learned potential (PET-OMat) chose its cut and starting positions, from which r²SCAN relaxed it, with its middle held. A reconstruction may have been missed.", "The remaining notes are on the crystal's structure and ground state.", "A real form can lie above another if it is made at high pressure or temperature. DFT can also misrank two forms, as r²SCAN puts rutile above anatase, and hcp Co above bcc.", "A non-collinear magnetic order, of which none was calculated, may be lower.", "r²SCAN's large moments can open a gap in a chalcogenide or pnictide of Fe, Co or Ni that is really a metal, as FeSe is, though a real gap may also be over twice as wide.", "r²SCAN can choose the wrong magnetic order, or give one to a crystal that really has none."], "caution": "The crystal's structure or ground state is in some doubt; see the notes after the results.", "values": {"surface_energy_J_per_m2": 0.58, "ionisation_energy_eV": 5.67, "electron_affinity_eV": 5.22, "ionisation_energy_hse06_eV": 6.27, "electron_affinity_hse06_eV": 4.68, "gap_at_face_eV": 0.3, "filled_surface_states_above_valence_top_eV": 0.15, "tensile_surface_stress_averaged_over_directions_N_per_m": 1.1, "outer_atoms_move_out_from_slab_middle_A": {"S": 0.02}, "moment_within_spheres_of_topmost_atoms_μB": {"Cr": 2.54, "Ni": 1.31}, "their_moment_within_spheres_in_the_crystal_μB": {"Cr": 2.62, "Ni": 1.31}}, "structure": {"cell": {"a": 12.468, "b": 3.445, "c": 5.898, "beta": 116.99}, "sites": [["Ni", "2a", 0, 0, 0], ["Cr", "4i", 0.262, 0, 0.2818], ["S", "4i", 0.1208, 0, 0.4474], ["S", "4i", 0.3656, 0, 0.0214]], "relaxed_in": "r²SCAN", "starting_structure": "a measured one from the Crystallography Open Database", "slab": {"atoms": 42, "thickness_A": 15.5, "surface_cell": {"a": 3.44, "b": 12.69, "gamma": 90.0}}}, "ground_state": {"method": "r²SCAN", "program": "dft", "energy_above_hull_meV_per_atom": 10, "magnetic_order": "antiferromagnetic", "kind_of_order_is_decided_in_this_method": false}, "notes_on_the_results": {"notes": ["The remaining notes are on the crystal's structure and ground state.", "The crystal lies 10 meV per atom above another structure of this formula, one from our own calculations in space group I4_1md.", "The magnetic order is undecided, since the lowest states are too close to rank with confidence."]}, "run_times": {"this_property": ["The learned potential PET-OMat, first guess at the structure, which DFT may not use (14 atoms): 11 s on 4 vCPUs (AMD EPYC).", "The learned potential PET-OMat, screening and relaxations of candidate slabs, 4 runs: from 79 s (at most 96 atoms, 1 face) to 5.1 min (at most 96 atoms, 13 faces) on 16 vCPUs, summing to 10 min.", "r²SCAN relaxation in a fixed cell, 7 runs (spin-polarised, cell with vacuum): from 21 s (28 atoms, 14 k-points, 5 steps) to 9.3 min (84 atoms, 24 k-points, 7 steps) on 16 vCPUs (AMD EPYC), summing to 27 min.", "r²SCAN single point, 10 runs (spin-polarised): from 14 s (28 atoms, 10 k-points, cell with vacuum) to 4.0 min (56 atoms, 40 k-points, cell with vacuum) on 16 vCPUs (AMD EPYC), summing to 15 min.", "r²SCAN single point, 2 runs (spin-polarised, cell with vacuum): 5.0 min (84 atoms, 40 k-points) and 10 min (126 atoms, 32 k-points) on 32 vCPUs.", "r²SCAN single point with band energies, 2 runs (spin-polarised): 8 s (14 atoms, 135 k-points, bands at 1 k-point) and 47 s (42 atoms, 27 k-points, bands at 23 k-points, cell with vacuum) on 16 vCPUs (AMD EPYC).", "r²SCAN single point with band energies (14 atoms, 36 k-points, bands at 1 k-point, spin-polarised): 13 s on 4 vCPUs (AMD EPYC).", "HSE06 single point with band energies (14 atoms, 36 k-points, bands at 3 k-points, spin-polarised): 39 s on 16 vCPUs (AMD EPYC).", "HSE06 single point, with its SCF unconverged (28 atoms, 10 k-points, spin-polarised, cell with vacuum): 3.2 min on 16 vCPUs (AMD EPYC).", "HSE06 single point, with its SCF unconverged, 2 runs (84 atoms, 6 k-points, spin-polarised, cell with vacuum): 27 min to 1.8 h each on 32 vCPUs.", "HSE06 single point (28 atoms, 10 k-points, spin-polarised, cell with vacuum): 27 min on 16 vCPUs (AMD EPYC).", "HSE06 single point (56 atoms, 6 k-points, spin-polarised, cell with vacuum): 1.9 h on 32 vCPUs (AMD EPYC).", "r²SCAN relaxation in a fixed cell, with its SCF unconverged (56 atoms, 8 k-points, spin-polarised, cell with vacuum): 18 min on 16 vCPUs (AMD EPYC).", "r²SCAN relaxation in a fixed cell (56 atoms, 8 k-points, spin-polarised, cell with vacuum, 8 steps): 70 min on 32 vCPUs (AMD EPYC).", "Together these used 204 vCPU-hours.", "These runs were for 3 cuts of its faces together."]}}